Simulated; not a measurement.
{"property": "core-level binding energies and their shifts (XPS)", "surface": "bare Cu₂O(111)", "species": "HCOOH (formic acid), adsorbed whole. 1 of its O is bonded to 1 Cu of the surface; 1 of its H is bonded to 1 O of the surface. It donates 1 hydrogen bond.", "structure_from": "r²SCAN+rVV10 in our DFT code relaxed it, after a search with a learned potential. It's the lowest structure found in which the adsorbate stays whole, and its reactions, which may lead lower, weren't searched for. In that functional it lies at -1.56 eV from the clean slab and the free adsorbate.", "series": ["Core levels after adsorption of the carboxylic acids, RCOOH, on bare Cu₂O(111), changing the group R", "Core levels after adsorption of HCOOH on bare oxides, changing the oxide"], "slab": "The slab was cut from the bulk crystal, with 4 trilayers, of which the lowest 2 are held. Its back is bare and relaxed. Here its cell has 34 O, 64 Cu, C and 2 H in all, on 1.24 nm², which makes 0.81 of the added species per nm². This is the stoichiometric face, whose singly bonded Cu have sunk sideways, 1.6 Å from their sites, and move easily. A face without them may be more stable, and wasn't tried. The clean face is metastable, as a rearranged form of a slab of 96 atoms lies about 0.1 eV lower in r²SCAN+rVV10.", "definition": "A binding energy is the energy that takes one electron out of that atom's core shell, with the other electrons relaxed and the nuclei held, as in the main line of an X-ray photoelectron spectrum (XPS). It counts from the clean face's vacuum level, with the substrate's own lines held where they are on the clean face, as spectra are aligned in practice. A measured spectrum counts from the sample's Fermi level, and so lies several eV lower, so it's the distances between the lines here, the substrate's included, that compare with one. A shift is this line less the other, so that a positive one is a higher binding energy. Its initial-state part is the change in the depth of the shell's Kohn–Sham level without a hole, and its final-state part is the rest, which is negative where the hole is better screened. Satellites, multiplets and vibrations are left out.", "method": "Plane-wave PAW DFT in VASP 6.6.1, in r²SCAN, HSE06 and PBEsol, all on that one structure, with a cutoff of 450 eV, real-space projectors, Gaussian smearing of 0.05 eV, the Γ point, and the Coulomb kernel cut off across the vacuum. The PAW files are O, Cu, C and H. Each energy is the difference of two self-consistent total energies, with and without the hole (ΔSCF). The hole is spherical and has no spin, and the rest of the core is frozen. The runs have no spin. The electron leaves the slab. Our own classical correction turns the thin slab, with a hole in every cell, into a thick solid with one hole. It treats the hole as a charge in a layered dielectric (after Komsa and Pasquarello, Phys. Rev. Lett. 110, 095505, 2013), whose permittivity is the slab's own answer to a field in r²SCAN. With a hole the bands' fillings are held, with few or no empty bands, so VASP's warnings of too few bands and of their order are expected. The energy is minimised until a step gains under 3 meV, or for at most 16 steps (twice, if those still gain over 30), in PBEsol from the ground state's orbitals, and then in each other functional from the last one's. That aims at the state which grows out of the ground state, though where the hole pulls an empty level down, electrons can drift into it. Charges are Bader's, from critic2, and count the hole's own. They're only a rough guide to a shift, since a hole makes its atom's basin swell, and the border between two atoms of one element moves easily. So a species' gain of Bader electrons overstates what the hole draws from the slab, most of all where its atom is bonded to the surface. A bond here is a distance within about 0.4 Å of the sum of two covalent radii.", "scale": "The calculation gives only differences, so each functional is made to match one measured line of each element, which no shift depends on: O 1s at 539.9 eV in H2O gas (as given by Ozaki et al., 2016); C 1s at 290.84 eV in CH4 gas (as given by Wang and Chong, 2025); Cu 2p3/2 at 932.7 eV from the Fermi level in copper (as given by the X-Ray Data Booklet), with HSE06 made to match r²SCAN on Cu(hfac)(vtms) gas instead. ", "known_errors": "Our lab check was on OH, water and small molecules on oxides, half of them on TiO₂. r²SCAN missed 14 measured shifts between two lines of one element in one sample by 0.30 eV on average, or 11% of their mean size (HSE06 by 0.31 eV and PBEsol by 0.29 eV), and by 1.1 at most, and had the right sign in 14 of the 14 of 0.2 eV or more. It missed 4 distances between lines of unlike elements by 0.34 eV on average, or 0.16% (HSE06 by 0.26 eV and PBEsol by 0.53 eV), and by 0.5 at most. That met our own marks. It had no case like this one, with such a species on this sort of substrate, so these values' errors may be larger. A transition metal's own line in a compound is less sure: r²SCAN missed 6 measured shifts of Ti, Cr, Fe and Co between gases by 0.45 eV on average, or 18% (HSE06 by 0.30 eV). The scale of Cu is set in a metallic crystal, and carries over to other materials less well. On such scales r²SCAN's binding energies of gases were off from measurements by -0.1 to +0.1 eV for Sn, -1.2 to -0.3 eV for Ti, -1.1 to -0.3 eV for Cr, +0.3 to +0.4 eV for Fe and +0.2 to +0.9 eV for Co (at most 0.3%), and no other element was tested. A distance between such a line and another element's has that error too, and shifts between like compounds should be surer. On the molecules by which we chose the PAW files, r²SCAN's shifts differed on average from those of all-electron PySCF, whose whole core relaxes, by 0.03 eV for O (2%; 8 molecules; 0.05 eV in the final-state part alone), 0.05 eV for C (1%; 10 molecules; 0.03 eV in the final-state part alone) and 0.09 eV for Cu (16%; 3 molecules; 0.10 eV in the final-state part alone). In tests on a few insulators and semiconductors, a line moved by 0.03 eV on average and 0.16 at most with the holes twice as far apart, at the same coverage (21 holes, in PBEsol); by 0.03 eV on average and 0.10 at most with a thicker slab (9 holes, in PBEsol); by 0.01 eV on average and 0.08 at most with a finer k-mesh (15 holes, in PBEsol); by 0.03 eV on average and 0.13 at most with a cutoff of 600 eV and exact projectors (9 holes, in r²SCAN). Between our thin slabs of one compound, the distance of the substrate's own lines from each other varies by up to about 0.4 eV (0.7 in SrTiO₃). No shift of a surface species from a free molecule was checked against measurements, and such a one also has the error of the face's vacuum level. The lines are for this coverage, and include the field of the species in the other cells. In three PBEsol tests outside metals, a quarter of the coverage moved a line by 0.14 to 0.37 eV, or 14 to 27% of the species' change to the vacuum level. A line also depends on its structure: bonds 0.02 Å shorter moved one molecule's Hf 4f by 0.22 eV.", "doubts_on_the_structure": ["It counts as whole, but has 1 O–H bond stretched by over 18%, and so has gone part of the way to a reaction.", "Its slab is in a rearranged form, 0.1 eV below that of the clean face whose lines are given here, and its energy counts from that lower one."], "substrate": {"about": "Its own lines are of a hole on one atom near the clean slab's middle, which is only 4 Å under its outermost atoms, moved by their initial-state shifts to the mean of that element's atoms there.", "binding_energy_eV": {"Cu 2p3/2": {"r²SCAN": 937.39, "HSE06": 937.46, "PBEsol": 937.4}, "O 1s": {"r²SCAN": 535.73, "HSE06": 535.67, "PBEsol": 536.01}}, "standard_deviation_of_those_atoms'_levels_in_r²SCAN_eV": {"Cu": 0.1, "O": 0.0}, "electronic_permittivity_in_the_slab's_middle_in_r²SCAN": 9.9, "change_of_the_vacuum_level_from_the_clean_face's_in_r²SCAN_eV": -0.34}, "lines": [{"line": "O 1s", "atom": "O1", "which_is": "O in HCOOH, bonded to C, and to Cu of the surface", "atoms_like_it_with_itself": 1, "bond_lengths_ang": {"C": [1.25], "surface Cu": [1.85]}, "height_over_the_clean_face's_outermost_heavy_atom_ang": 1.3, "binding_energy_eV": {"r²SCAN": 537.8, "HSE06": 537.78, "PBEsol": 537.86}, "shifts": [{"from": "the substrate's own line", "eV": {"r²SCAN": 2.07, "HSE06": 2.11, "PBEsol": 1.85}, "initial-state_part_in_r²SCAN_eV": 0.25, "final-state_part_in_r²SCAN_eV": 1.82}, {"from": "free HCOOH's O bonded to C", "eV": {"r²SCAN": -1.08, "HSE06": -1.09, "PBEsol": -1.1}, "initial-state_part_in_r²SCAN_eV": 1.34, "final-state_part_in_r²SCAN_eV": -2.42}], "in_r²SCAN": {"bader_charge_without_and_with_the_hole_e": [-1.21, -0.71], "species'_gain_of_bader_electrons_with_the_hole": 0.24, "correction_for_the_hole's_images_already_included_eV": 2.56}}, {"line": "C 1s", "atom": "C2", "which_is": "C in HCOOH, bonded to H and 2 O", "atoms_like_it_with_itself": 1, "bond_lengths_ang": {"H": [1.1], "O": [1.25, 1.27]}, "height_over_the_clean_face's_outermost_heavy_atom_ang": 2.2, "doubt": "Its energy was slow to settle, probably as electrons drifted into a level that the hole pulls down. So every functional's value may include some or all of that transfer, and a measured line may be split, or lie higher. ", "binding_energy_eV": {"r²SCAN": 293.04, "HSE06": 293.7, "PBEsol": 292.93}, "shifts": [{"from": "free HCOOH's C bonded to H and 2 O", "eV": {"r²SCAN": -2.68, "HSE06": -2.22, "PBEsol": -2.66}, "initial-state_part_in_r²SCAN_eV": 0.75, "final-state_part_in_r²SCAN_eV": -3.43}], "in_r²SCAN": {"bader_charge_without_and_with_the_hole_e": [1.65, 0.46], "species'_gain_of_bader_electrons_with_the_hole": 0.63, "correction_for_the_hole's_images_already_included_eV": 2.36}}, {"line": "O 1s", "atom": "O3", "which_is": "O in HCOOH, bonded to H and C", "atoms_like_it_with_itself": 1, "bond_lengths_ang": {"H": [1.16], "C": [1.27]}, "height_over_the_clean_face's_outermost_heavy_atom_ang": 2.1, "doubt": "Its energy was slow to settle, probably as electrons drifted into a level that the hole pulls down. So every functional's value may include some or all of that transfer, and a measured line may be split, or lie higher. ", "binding_energy_eV": {"r²SCAN": 537.91, "HSE06": 537.94, "PBEsol": 537.93}, "shifts": [{"from": "the substrate's own line", "eV": {"r²SCAN": 2.17, "HSE06": 2.27, "PBEsol": 1.92}, "initial-state_part_in_r²SCAN_eV": 0.2, "final-state_part_in_r²SCAN_eV": 1.97}, {"from": "free HCOOH's O bonded to H and C", "eV": {"r²SCAN": -2.85, "HSE06": -2.81, "PBEsol": -2.84}, "initial-state_part_in_r²SCAN_eV": -0.32, "final-state_part_in_r²SCAN_eV": -2.53}], "in_r²SCAN": {"bader_charge_without_and_with_the_hole_e": [-1.22, -0.7], "species'_gain_of_bader_electrons_with_the_hole": 0.29, "correction_for_the_hole's_images_already_included_eV": 2.61}}, {"line": "Cu 2p3/2", "atom": "Cu4", "which_is": "surface Cu bonded to O, and to O of the species", "atoms_like_it_with_itself": 1, "bond_lengths_ang": {"O": [1.85], "species O": [1.85]}, "height_over_the_clean_face's_outermost_heavy_atom_ang": -0.6, "binding_energy_eV": {"r²SCAN": 937.6, "HSE06": 937.66, "PBEsol": 937.62}, "shifts": [{"from": "the substrate's own line", "eV": {"r²SCAN": 0.21, "HSE06": 0.2, "PBEsol": 0.22}, "initial-state_part_in_r²SCAN_eV": -0.17, "final-state_part_in_r²SCAN_eV": 0.38}], "in_r²SCAN": {"bader_charge_without_and_with_the_hole_e": [0.58, 1.15], "correction_for_the_hole's_images_already_included_eV": 2.18}}, {"line": "O 1s", "atom": "O5", "which_is": "surface O bonded to H and 3 Cu", "atoms_like_it_with_itself": 1, "bond_lengths_ang": {"H": [1.26], "Cu": [1.83, 1.85, 1.86]}, "height_over_the_clean_face's_outermost_heavy_atom_ang": -0.2, "binding_energy_eV": {"r²SCAN": 536.13, "HSE06": 536.05, "PBEsol": 536.38}, "shifts": [{"from": "the substrate's own line", "eV": {"r²SCAN": 0.39, "HSE06": 0.38, "PBEsol": 0.37}, "initial-state_part_in_r²SCAN_eV": -0.08, "final-state_part_in_r²SCAN_eV": 0.47}], "in_r²SCAN": {"bader_charge_without_and_with_the_hole_e": [-1.14, -0.75], "correction_for_the_hole's_images_already_included_eV": 2.24}}], "agreement_of_the_functionals": {"shifts_whose_sign_they_agree_on": 7, "shifts_whose_sign_they_disagree_on": 0, "their_mean_span": "0.17 eV, or 10% of the shifts' mean size"}, "clean_face's_top_atoms'_binding_energies_in_r²SCAN_eV": ["O bonded to 3 Cu, 0.0 Å deep: 535.11", "Cu bonded to 2 O, 0.7 Å deep: 937.66", "O bonded to 4 Cu, 1.1 Å deep: 536.13", "Cu bonded to O, 1.2 Å deep: 937.54", "O bonded to 4 Cu, 2.5 Å deep: 535.58"], "structure": {"about": "In Å, with z along the outward normal. The atoms with lines are numbered, and the rest of the species and the slab's nearest atoms follow.", "cell_ang": [[11.965, 0.0, 0.0], [-5.982, 10.362, 0.0], [0.0, 0.0, 22.0]], "atoms": ["O1 0.00 0.00 0.00", "C2 -0.78 -0.37 0.90", "O3 -1.93 -0.90 0.78", "Cu4 0.07 0.12 -1.85", "O5 -2.75 -1.28 -1.46", "H -2.34 -1.09 -0.28", "H -0.45 -0.23 1.93", "Cu -4.10 -2.40 -1.97", "O 0.50 0.25 -3.64", "Cu -2.70 0.43 -2.17", "Cu -1.29 -2.17 -2.20", "Cu -1.02 -0.51 -4.39", "Cu -0.92 2.78 -2.02", "Cu 2.09 2.37 -1.89", "Cu 0.55 1.96 -4.37", "Cu 1.98 -0.61 -4.36", "O 0.66 3.26 -1.29", "Cu 1.91 -2.61 -1.92", "Cu -5.91 -0.77 -2.39", "O 0.22 -3.21 -2.36", "Cu -4.01 -0.39 -4.45", "Cu -2.52 -2.99 -4.43", "O -2.66 2.26 -2.36", "Cu -8.36 -0.39 -1.93"]}, "run_times": ["the ground state of a slab in VASP, in PBEsol and then r²SCAN and then HSE06, with its answer to a field (101 atoms): 3,410 s on 16 vCPUs (Intel Xeon).", "a core hole of a slab in VASP, in PBEsol and then r²SCAN and then HSE06, 5 runs (101 atoms): 1,822 to 2,580 s each on 16 vCPUs (AMD EPYC, Intel Xeon)."]}